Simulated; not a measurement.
{"formula": "WHCl6", "space_group": "P-1", "property": "magnetic ground state among collinear orders", "method": {"name": "r²SCAN+U+rVV10 (U = 3 eV on W)", "program": "dft", "known_error": "On oxides and halides with a U in our tests, it told rightly whether a magnet has a net moment or is an antiferromagnet in 158 of 184, missed measured ordered moments by 0.3 μB on average, and gave an order to 10 of 11 that really have none. Its competing phases and elements may have used any of our builds. Put on one zero, their energies agreed within 0.13 meV per atom in nine of ten, but about one magnetic run in fifty ended in another state."}, "notes": ["The moments are spins alone, and a site's is that within a sphere whose radius is about 0.4 of its atom's shortest bond. That holds only a third to three quarters of a 4d or 5d ion's spin.", "A label such as Cl1 counts that element's sites, in the structure's order.", "The values with spin–orbit coupling rest on a further run, with no atom moved and the spins started along c. All the others leave it out.", "The magnetic orders were compared without spin–orbit coupling, which is strong on W, and can change which is lowest.", "A U can give moments to a compound with one d electron that really has none, as it does the metal SrVO₃, and VO₂, whose ions really pair."], "caution": "Some of these results are doubtful; see the notes after them.", "structure": {"cell": {"a": 6.424, "b": 6.111, "c": 6.231, "alpha": 60.74, "beta": 62.11, "gamma": 64.76}, "sites": [["W", "1a", 0, 0, 0], ["H", "1d", 0.5, 0, 0], ["Cl", "2i", 0.2367, 0.2434, 0.609], ["Cl", "2i", 0.2355, 0.6297, 0.9128], ["Cl", "2i", 0.2615, 0.9297, 0.2219]], "relaxed_in": "r²SCAN+U+rVV10 (U = 3 eV on W)", "starting_structure": "a calculated one from the Alexandria database"}, "values": {"magnetic_order": "antiferromagnetic", "kind_of_order_is_decided_in_this_method": true, "net_moment_μB_per_formula_unit": 0.0, "site_moments_μB": {"W": [0.61, -0.61], "Cl1": [0.03, -0.03]}, "with_spin_orbit": {"sizes_of_spin_moments_μB": {"W": 0.59}}, "without_it_on_the_same_k_points": {"sizes_of_spin_moments_μB": {"W": 0.61}}, "list_of_orders": [{"order": "the ground state's order (spins opposed in all of the W–W pairs at 6.11 Å, half at 6.24 Å, all at 6.42 Å and none at 6.53 Å)", "energy_meV_per_magnetic_atom": -2.3}, {"order": "spins opposed in none of the W–W pairs at 6.11 Å, none at 6.24 Å, all at 6.42 Å and all at 6.53 Å", "energy_meV_per_magnetic_atom": -2.2}, {"order": "spins opposed in all of the W–W pairs at 6.11 Å, half at 6.24 Å, all at 6.42 Å and all at 6.53 Å", "energy_meV_per_magnetic_atom": -1.2}, {"order": "spins opposed in none of the W–W pairs at 6.11 Å, all at 6.24 Å, all at 6.42 Å and none at 6.53 Å", "energy_meV_per_magnetic_atom": -1.1}, {"order": "parallel spins", "energy_meV_per_magnetic_atom": 0}]}, "ground_state": {"method": "r²SCAN+U+rVV10", "program": "dft", "energy_above_hull_meV_per_atom": 33}, "notes_on_the_results": {"notes": ["By their coarse meshes of k-points, the list's energies can be several meV off.", "Spins are opposed in all of the W–W pairs at 6.11 Å and in half at 6.24 Å. The spins form alternating (111) layers, 5.0 Å apart. With its spins parallel, the net moment is 1.00 μB per formula unit, which counts the spin outside the spheres too.", "This is the lowest state found from 13 collinear starts. The list's distances and energies, per W, are from rougher runs with fewer k-points, on the structure relaxed from parallel spins. With the two compared states relaxed and with the full k-points, this state lies 2.3 meV per W below parallel spins. The list leaves out further states, from +0.6 up.", "The electrons with a U may settle in several states, and this is the lowest that a search found in this cell.", "The gap in r²SCAN+U+rVV10 may be too narrow, but a U on Mo or W can also open a gap in a crystal that is really a metal."]}}